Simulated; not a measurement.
{"material": "amorphous Hf₄₇Ta₃₃Si₂₀ oxide", "family": "amorphous high-κ oxides", "design": {"base": "Hf", "second": "Ta", "second_percent": 33, "third": "Si", "third_percent": 20, "fourth": null, "fourth_percent": 0, "nitrogen": 0}, "nominal_atomic_percent": {"Hf": 14.85, "O": 68.4, "Si": 6.32, "Ta": 10.43}, "method": "One cell of this glass, which learned potentials quenched from the melt and DFT then relaxed. One cell's values scatter about the glass's. Springs kept the hot anions from pairing. So fast a quench leaves more disorder than a real glass has, and the composition may really crystallise or unmix. VASP then calculated the cells in r²SCAN+rVV10 at one k-point, without spin. A cell counts as relaxed if no force is over 0.15 eV/Å. A learned potential proposes how the ions follow a strain or a field, and directions in which it slides are pinned. That can leave one cell's modulus a fifth too high. The moduli are Voigt's averages, an upper bound. Neighbours are counted within 1.32 times the cation's usual distance to its three nearest anions, and their means are over the cations. The mean bond length averages each kind of bond's median. The formation energy is from the elements' crystals and molecules, whose runs had their own cutoff and k-meshes, with no correction. The electrons' responses are plain r²SCAN's. The spectrum is of independent electrons on a finer mesh, with the empty bands raised by HSE06's shift. Tauc's line is fitted where α is 30,000 to 200,000 per cm, and no gap is given where it ends well below the cells' lowest transitions. The index is at 633 nm, from ε∞ in a finite field, with that spectrum's dispersion.", "check_against_measurements": {"summary": "Against measurements on dense films and bulk glasses of oxides and oxynitrides, this method's mean error, and its root-mean-square error in a change, were: density 1% low and 5% (45 cases); Young's modulus 18% low and 21% (29 cases); index 1% high and 3% (34 cases); dielectric constant κ 3% low and 37% (76 cases); Tauc gap 13% low and 23% (31 cases, and 1 with no value). Over amorphous materials of all sorts, they were 1% high and 2% for 50 bond lengths, and 1% high and 13% for 53 coordination numbers. No formation energy or thermal conductivity was compared.", "properties": {"density": {"bar": "met", "least_change_taken_as_resolved": "12%"}, "Young's modulus": {"bar": "missed, with an error in a change of 21% (23% among films), against a bar of 11% and 64% for predicting no change", "least_change_taken_as_resolved": "26%"}, "refractive index": {"bar": "missed, with an error in a change of 4.1% among films, against a bar of 3.5% and 19% for predicting no change", "least_change_taken_as_resolved": "7%"}, "dielectric constant κ": {"bar": "missed, with an error in a change of 37% (45% among films), against a bar of 15% and 90% for predicting no change", "least_change_taken_as_resolved": "57%"}, "Tauc gap": {"bar": "missed, with an error in a change of 23%, against a bar of 9% and 39% for predicting no change", "least_change_taken_as_resolved": "26%"}, "mean bond length": {"bar": "missed, with an error in a change of 2.7% among films, against a bar of 2% and 22% for predicting no change", "least_change_taken_as_resolved": "4%"}, "mean coordination number": {"bar": "missed, with an error in a change of 13% (15% among films), against a bar of 10% and 69% for predicting no change", "least_change_taken_as_resolved": "17%"}}}, "atoms_in_the_cell": {"Hf": 15, "O": 67, "Si": 6, "Ta": 10}, "density_g_per_cm3": 7.132, "youngs_modulus_gpa": 85.558, "mean_coordination": 5.548, "mean_bond_length_angstrom": 1.98, "formation_energy_ev_per_atom": -3.312, "static_dielectric_constant": 14.372, "refractive_index": 1.95, "tauc_gap_ev": 4.98, "bulk_modulus_gpa": 66.837, "shear_modulus_gpa": 33.248, "electronic_dielectric_constant": 3.688, "hse06_gap_between_levels_at_gamma_ev": 5.012, "failures": [], "structure_from_the_learned_potential": {"cubic_cell_side_angstrom": 11.13, "positions_angstrom": {"Hf": [[3.647, 5.369, 0.923], [8.582, 8.487, 8.296], [0.688, 6.144, 3.288], [8.738, 3.675, 4.401], [8.45, 4.664, 8.233], [6.299, 10.71, 7.101], [6.715, 6.401, 2.841], [0.334, 2.638, 0.804], [10.803, 0.868, 5.663], [4.492, 4.785, 8.802], [5.748, 2.745, 6.796], [10.012, 6.312, 6.061], [5.801, 1.289, 4.141], [0.658, 8.646, 8.433], [10.429, 10.486, 11.076]], "O": [[8.443, 0.99, 10.679], [2.287, 6.623, 1.871], [1.176, 4.013, 2.049], [5.283, 1.19, 10.848], [9.096, 2.742, 8.332], [6.501, 4.241, 8.267], [6.946, 1.416, 7.875], [11.078, 0.784, 1.122], [5.173, 5.711, 10.541], [6.776, 10.748, 5.014], [3.507, 6.602, 5.27], [0.586, 3.522, 10.171], [8.498, 6.571, 7.613], [9.059, 4.882, 10.17], [4.441, 2.589, 8.573], [6.77, 10.712, 1.234], [0.751, 1.757, 7.096], [2.327, 7.941, 7.266], [4.389, 0.643, 2.894], [7.007, 3.321, 0.232], [8.851, 7.475, 4.824], [8.356, 9.705, 3.164], [2.185, 5.895, 10.67], [2.197, 4.538, 4.287], [10.8, 5.169, 7.752], [2.102, 10.461, 2.636], [5.088, 6.482, 1.734], [9.729, 3.283, 1.37], [0.598, 8.204, 3.091], [3.618, 3.745, 10.675], [8.979, 9.451, 0.67], [5.753, 5.324, 4.197], [4.603, 6.745, 8.235], [4.567, 4.501, 6.703], [1.1, 10.458, 7.785], [7.541, 6.137, 0.878], [10.311, 5.21, 4.205], [7.655, 10.358, 8.687], [2.729, 1.406, 0.861], [0.222, 6.898, 9.741], [8.752, 4.595, 6.14], [3.758, 3.987, 2.394], [2.215, 1.136, 9.336], [7.386, 8.94, 6.677], [6.974, 1.835, 2.51], [7.427, 7.678, 9.764], [7.101, 2.656, 5.219], [4.687, 9.803, 7.84], [4.851, 8.492, 10.402], [2.376, 8.951, 4.824], [10.016, 2.194, 4.504], [7.971, 4.715, 2.798], [0.633, 9.104, 0.394], [2.476, 4.81, 8.293], [2.306, 8.551, 9.702], [6.241, 7.953, 4.11], [9.413, 0.272, 6.938], [10.838, 6.358, 1.4], [10.108, 9.374, 9.325], [0.894, 6.778, 5.33], [4.582, 2.919, 4.739], [2.115, 1.914, 3.299], [10.736, 0.789, 9.395], [6.793, 8.261, 1.566], [5.079, 0.964, 6.191], [10.392, 8.091, 7.111], [0.285, 10.516, 4.536]], "Si": [[2.868, 0.736, 2.384], [7.771, 9.548, 1.678], [1.295, 9.529, 3.728], [2.296, 7.58, 5.676], [2.35, 3.489, 3.047], [0.937, 0.81, 8.39]], "Ta": [[8.382, 4.441, 0.716], [6.921, 1.37, 0.673], [0.901, 5.08, 9.175], [8.747, 0.964, 8.615], [0.999, 7.267, 0.452], [3.678, 1.95, 10.217], [6.18, 7.313, 11.04], [7.625, 8.903, 4.745], [3.889, 8.366, 8.719], [4.153, 4.803, 4.907]]}}, "structure_relaxed_by_dft": {"cubic_cell_side_angstrom": 11.007, "positions_angstrom": {"Hf": [[3.616, 5.296, 0.925], [8.408, 8.322, 8.225], [0.711, 5.985, 3.248], [8.489, 3.507, 4.227], [8.301, 4.574, 8.09], [6.187, 10.54, 7.026], [6.802, 6.441, 2.918], [0.46, 2.492, 0.739], [10.703, 0.871, 5.609], [4.425, 4.741, 8.691], [5.574, 2.631, 6.691], [9.826, 6.139, 5.887], [5.878, 1.211, 4.018], [0.562, 8.488, 8.181], [10.22, 10.341, 10.948]], "O": [[8.337, 1.081, 10.594], [2.216, 6.579, 1.74], [1.358, 3.957, 1.889], [5.403, 1.442, 10.979], [9.009, 2.698, 8.234], [6.368, 4.137, 8.206], [6.803, 1.355, 7.812], [10.888, 0.707, 1.163], [5.076, 5.649, 10.448], [6.858, 10.634, 4.962], [3.551, 6.535, 5.111], [0.583, 3.363, 9.962], [8.357, 6.453, 7.451], [9.093, 5.007, 9.944], [4.36, 2.481, 8.492], [6.918, 0.114, 1.903], [0.787, 1.755, 7.056], [2.292, 7.777, 7.171], [4.356, 0.618, 2.861], [7.291, 3.628, 0.379], [8.422, 7.062, 4.594], [8.36, 9.296, 3.087], [2.178, 5.77, 10.43], [2.184, 4.481, 4.23], [10.672, 5.044, 7.511], [2.045, 10.278, 2.593], [5.125, 6.347, 1.764], [9.792, 3.305, 1.316], [0.492, 8.015, 3.096], [3.554, 3.654, 10.595], [8.569, 9.544, 0.517], [5.91, 5.207, 4.182], [4.519, 6.689, 8.162], [4.529, 4.457, 6.583], [1.082, 10.308, 7.648], [7.636, 6.432, 0.95], [10.238, 5.048, 4.103], [7.546, 10.206, 8.617], [2.646, 1.39, 0.905], [0.159, 6.744, 9.502], [8.591, 4.454, 6.001], [3.85, 3.957, 2.466], [2.23, 1.008, 9.321], [7.181, 8.736, 6.635], [7.102, 2.369, 2.74], [7.199, 7.549, 9.613], [7.036, 2.5, 5.289], [4.557, 9.721, 7.848], [4.634, 8.398, 10.37], [2.322, 8.826, 4.759], [9.888, 2.144, 4.419], [8.113, 4.876, 2.727], [0.435, 8.903, 0.509], [2.445, 4.653, 8.085], [2.094, 8.411, 9.646], [6.009, 8.025, 4.044], [9.301, 0.256, 6.86], [10.608, 6.07, 1.205], [9.978, 9.182, 9.21], [0.914, 6.61, 5.258], [4.586, 2.837, 4.686], [2.078, 1.857, 3.33], [10.621, 0.722, 9.313], [6.382, 8.546, 1.482], [4.988, 0.832, 6.027], [10.159, 8.006, 6.856], [0.209, 10.36, 4.478]], "Si": [[2.822, 0.673, 2.406], [7.55, 9.645, 1.729], [1.207, 9.362, 3.678], [2.303, 7.436, 5.575], [2.398, 3.412, 3.022], [0.967, 0.768, 8.324]], "Ta": [[8.789, 4.851, 0.778], [7.07, 1.803, 0.829], [0.865, 4.92, 8.954], [8.608, 0.937, 8.532], [0.941, 7.132, 0.294], [3.726, 1.876, 10.166], [6.042, 7.286, 0.012], [7.501, 8.749, 4.716], [3.742, 8.272, 8.681], [4.219, 4.74, 4.76]]}}, "run_times": ["melt and quench on the learned potential PET-MAD-S 1.6 (with VASP's single points, to correct its pressure), 6 runs (98 to 102 atoms): 5,703 to 10,495 s each on 4 vCPUs (AMD EPYC).", "r²SCAN+rVV10 relaxation in VASP, 6 runs (98 to 102 atoms): 268 to 1,080 s each on 16 vCPUs (AMD EPYC, Intel Xeon).", "r²SCAN response to a field in VASP, 4 runs (98 atoms): 1,268 to 2,433 s each on 16 vCPUs (AMD EPYC, Intel Xeon).", "r²SCAN+rVV10 force constants in VASP, 4 runs (98 atoms): 414 to 1,571 s each on 16 vCPUs (AMD EPYC, Intel Xeon).", "r²SCAN+rVV10 elastic constants in VASP, 6 runs (98 to 102 atoms): 882 to 2,108 s each on 16 vCPUs (AMD EPYC, Intel Xeon).", "HSE06 levels in VASP, 4 runs (98 atoms): 120 to 256 s each on 16 vCPUs (AMD EPYC, Intel Xeon).", "r²SCAN optical spectrum in VASP, 4 runs (98 atoms): 551 to 835 s each on 16 vCPUs (AMD EPYC)."]}